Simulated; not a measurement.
{"material": "amorphous Sb₃₇Te₆₃", "family": "selector and phase-change alloys", "design": {"base": "Sb", "second": "Te", "second_percent": 63, "third": null, "third_percent": 0, "fourth": null, "fourth_percent": 0}, "nominal_atomic_percent": {"Sb": 37.0, "Te": 63.0}, "method": "One cell of this glass, which learned potentials quenched from the melt and DFT then relaxed. One cell's values scatter about the glass's. The melts were cooled under a load, which was chosen to bring six trial glasses near their measured densities. So fast a quench leaves more disorder than a real glass has, and the composition may really crystallise or unmix. VASP then calculated the cells in r²SCAN+rVV10 at one k-point, without spin. A cell counts as relaxed if no force is over 0.15 eV/Å. A learned potential proposes how the ions follow a strain or a field, and directions in which it slides are pinned. That can leave one cell's modulus a fifth too high. The moduli are Voigt's averages, an upper bound. Neighbours are counted within 0.4 Å of the sum of their covalent radii but not across four-membered rings, and their means are over the atoms. The mean bond length averages each kind of bond's median. The formation energy is from the elements' crystals and molecules, whose runs had their own cutoff and k-meshes, with no correction. The electrons' responses are plain r²SCAN's. The spectrum is of independent electrons on a finer mesh, with the empty bands raised by HSE06's shift. Tauc's line is fitted where α is 100,000 to 400,000 per cm. The index is at 1550 nm, from that spectrum alone. The index leaves out the defects' absorption, below the Tauc gap or under 0.25 eV in r²SCAN. A nearly gapless cell's index can be a fifth from the others'.", "check_against_measurements": {"summary": "Against measurements on chalcogenide films and glasses, this method's mean error, and its root-mean-square error in a change, were: density 3% low and 4% (32 cases, and 1 with no value); Young's modulus 14% low and 20% (32 cases); index 7% high and 11% (18 cases); dielectric constant κ 4% high and 24% (8 cases, and 2 with no value); Tauc gap 22% low and 29% (27 cases). Over amorphous materials of all sorts, they were 1% high and 2% for 50 bond lengths, and 1% high and 13% for 53 coordination numbers. Between like materials the Tauc gap did no better than predicting no change. There were too few cases to judge dielectric constant κ. No formation energy or thermal conductivity was compared.", "properties": {"density": {"bar": "met", "least_change_taken_as_resolved": "10%"}, "Young's modulus": {"bar": "missed, with an error in a change of 20%, against a bar of 13% and 44% for predicting no change", "least_change_taken_as_resolved": "22%"}, "refractive index": {"bar": "missed, with an error in a change of 11%, against a bar of 3.5% and 22% for predicting no change", "least_change_taken_as_resolved": "13%"}, "mean bond length": {"bar": "missed, with an error in a change of 2.7% among films, against a bar of 2% and 22% for predicting no change", "least_change_taken_as_resolved": "4%"}, "mean coordination number": {"bar": "missed, with an error in a change of 13% (15% among films), against a bar of 10% and 69% for predicting no change", "least_change_taken_as_resolved": "17%"}}, "failed": {"Tauc gap, between like materials": "an error in a change of 29%, against a bar of 9% and 24% for predicting no change"}}, "atoms_in_the_cell": {"Sb": 38, "Te": 64}, "density_g_per_cm3": 5.88, "youngs_modulus_gpa": 19.042, "mean_coordination": 2.647, "mean_bond_length_angstrom": 2.902, "formation_energy_ev_per_atom": 0.005, "bulk_modulus_gpa": 18.038, "shear_modulus_gpa": 7.191, "failures": [], "structure_from_the_learned_potential": {"cubic_cell_side_angstrom": 15.104, "positions_angstrom": {"Sb": [[10.166, 9.946, 1.161], [2.013, 9.938, 5.276], [2.613, 8.484, 1.188], [6.337, 9.981, 2.755], [3.415, 13.466, 8.143], [8.566, 4.025, 13.292], [11.082, 11.259, 10.523], [10.664, 1.21, 9.15], [12.694, 3.84, 4.922], [8.011, 2.785, 0.82], [2.102, 14.947, 11.768], [4.467, 12.063, 0.094], [6.662, 0.177, 14.484], [9.757, 11.119, 5.117], [3.948, 9.388, 9.161], [7.435, 12.003, 8.893], [0.095, 10.941, 8.609], [10.468, 0.552, 11.967], [10.793, 4.831, 7.455], [13.914, 6.899, 2.445], [0.391, 6.843, 13.152], [14.286, 0.721, 3.392], [3.306, 2.493, 6.636], [3.257, 4.86, 10.514], [9.069, 13.848, 0.131], [6.217, 7.47, 14.251], [0.727, 12.408, 2.034], [7.459, 7.976, 9.07], [1.266, 3.898, 3.077], [9.259, 14.394, 2.951], [12.492, 4.909, 11.545], [12.165, 9.138, 13.638], [6.418, 5.08, 5.595], [13.591, 8.021, 6.254], [14.98, 0.556, 8.047], [3.029, 1.152, 0.747], [6.779, 0.496, 6.902], [14.87, 11.342, 12.79]], "Te": [[3.32, 11.28, 2.945], [5.981, 5.586, 10.422], [4.984, 3.636, 0.953], [5.899, 3.178, 7.743], [3.482, 1.882, 13.102], [4.314, 6.914, 6.512], [12.671, 10.568, 6.986], [7.832, 1.556, 11.86], [5.489, 13.278, 12.813], [13.514, 14.337, 0.948], [2.295, 5.054, 7.836], [1.751, 14.783, 3.48], [8.901, 12.923, 11.224], [11.702, 7.083, 4.227], [7.762, 10.992, 0.115], [2.76, 7.413, 11.502], [3.982, 3.473, 4.049], [1.151, 8.425, 7.849], [8.804, 8.669, 3.339], [12.421, 6.29, 14.105], [5.239, 14.687, 1.857], [8.889, 6.764, 14.954], [13.159, 14.224, 5.374], [13.207, 4.038, 2.145], [5.553, 4.737, 13.467], [10.511, 1.24, 1.006], [13.136, 2.556, 9.01], [9.262, 3.865, 9.563], [8.743, 6.594, 6.576], [14.468, 13.704, 10.035], [9.57, 9.344, 12.316], [2.566, 11.471, 10.452], [5.254, 7.28, 1.803], [1.053, 12.444, 6.331], [7.347, 12.411, 4.307], [0.114, 4.288, 11.979], [0.228, 2.736, 5.536], [9.314, 6.893, 10.989], [14.821, 9.973, 0.199], [11.475, 2.944, 13.345], [2.059, 1.659, 9.53], [9.405, 9.951, 8.166], [11.792, 13.548, 8.522], [6.256, 10.066, 10.882], [4.775, 11.211, 7.019], [14.503, 0.442, 12.453], [11.306, 1.314, 5.275], [3.503, 9.689, 13.87], [6.34, 8.76, 5.471], [1.951, 5.794, 0.172], [11.381, 12.008, 2.724], [1.012, 6.47, 4.158], [12.298, 6.882, 8.614], [12.18, 12.301, 13.116], [8.947, 3.301, 4.749], [14.827, 1.513, 15.055], [4.396, 14.785, 5.68], [9.469, 13.537, 6.838], [14.674, 9.774, 3.812], [8.854, 5.108, 2.241], [2.037, 13.5, 14.794], [13.835, 9.128, 11.237], [7.188, 1.365, 3.629], [5.785, 14.7, 9.47]]}}, "structure_relaxed_by_dft": {"cubic_cell_side_angstrom": 15.344, "positions_angstrom": {"Sb": [[10.496, 10.213, 1.333], [2.105, 10.254, 5.533], [2.704, 8.465, 1.112], [6.532, 10.141, 2.786], [3.618, 13.686, 8.268], [8.785, 4.051, 13.415], [11.297, 11.431, 10.799], [10.902, 1.218, 9.197], [12.884, 3.94, 4.964], [8.216, 2.813, 0.852], [2.113, 15.155, 11.963], [4.476, 12.168, 0.104], [6.858, 0.049, 14.736], [9.8, 11.367, 5.3], [3.994, 9.529, 9.374], [7.632, 12.19, 9.028], [0.218, 11.193, 8.825], [10.607, 0.496, 12.049], [10.896, 4.915, 7.552], [13.872, 6.991, 2.467], [0.362, 6.923, 13.334], [14.562, 0.761, 3.403], [3.356, 2.632, 6.656], [3.35, 4.954, 10.725], [9.287, 13.971, 0.169], [6.282, 7.368, 14.392], [0.831, 12.691, 2.076], [7.57, 8.148, 9.221], [1.268, 4.137, 3.042], [9.365, 14.638, 2.972], [12.671, 4.862, 11.785], [12.349, 9.209, 13.875], [6.368, 5.628, 5.612], [13.835, 7.72, 6.536], [15.25, 0.775, 8.21], [3.17, 1.307, 0.698], [6.864, 0.64, 7.233], [15.061, 11.488, 13.084]], "Te": [[3.294, 11.312, 3.042], [6.047, 5.727, 10.645], [5.097, 3.62, 0.906], [5.873, 3.309, 7.801], [3.602, 1.805, 13.287], [4.099, 7.043, 6.679], [13.217, 10.503, 6.438], [7.968, 1.527, 12.144], [5.658, 13.346, 13.14], [13.798, 14.5, 1.032], [2.346, 5.139, 8.039], [1.791, 14.986, 3.538], [9.101, 13.16, 11.342], [11.83, 7.216, 4.403], [8.12, 11.207, 0.193], [2.75, 7.497, 11.714], [3.947, 3.746, 4.087], [1.126, 8.616, 8.061], [9.0, 8.822, 3.324], [12.552, 6.376, 14.281], [5.305, 14.966, 1.805], [8.943, 6.736, 15.176], [13.419, 14.673, 5.565], [13.359, 4.195, 2.157], [5.655, 4.65, 13.578], [10.679, 1.278, 1.174], [13.337, 2.667, 9.264], [9.468, 3.774, 9.662], [8.857, 6.708, 6.754], [14.737, 14.073, 10.071], [9.691, 9.406, 12.515], [2.524, 11.606, 10.606], [5.355, 7.334, 1.715], [1.148, 12.762, 6.551], [7.39, 12.537, 4.36], [0.06, 4.328, 12.215], [0.2, 2.952, 5.504], [9.407, 7.038, 11.124], [15.011, 9.99, 0.14], [11.599, 2.88, 13.539], [2.247, 1.559, 9.644], [9.558, 10.096, 8.339], [12.095, 13.646, 8.621], [6.355, 10.248, 11.006], [4.888, 11.317, 7.206], [14.787, 0.426, 12.677], [11.424, 1.412, 5.198], [3.669, 9.8, 14.084], [6.298, 8.704, 5.41], [2.032, 5.846, 0.025], [11.497, 12.35, 2.978], [0.934, 6.763, 4.017], [12.293, 7.068, 8.81], [12.383, 12.524, 13.314], [8.98, 3.324, 4.783], [15.006, 1.458, 15.296], [4.548, 15.086, 5.86], [9.669, 13.767, 6.974], [14.805, 10.212, 4.166], [8.937, 5.149, 2.313], [2.072, 13.606, 15.017], [13.99, 9.316, 11.468], [7.218, 1.48, 3.444], [5.964, 14.897, 9.694]]}}, "run_times": ["melt and quench on a learned NEP in LAMMPS, and an anneal on PET-MAD-S 1.6, 6 runs (98 to 102 atoms): 1,008 to 1,273 s each on 4 vCPUs (AMD EPYC).", "r²SCAN+rVV10 relaxation in VASP, 5 runs (98 to 102 atoms): 771 to 1,426 s each on 16 vCPUs (AMD EPYC, Intel Xeon).", "a step, with no result, 3 runs: 80 to 11,159 s each on 16 vCPUs (AMD EPYC, Intel Xeon).", "r²SCAN+rVV10 elastic constants in VASP, 5 runs (98 to 102 atoms): 903 to 1,296 s each on 16 vCPUs (AMD EPYC, Intel Xeon).", "HSE06 levels in VASP, 3 runs (98 to 102 atoms): 171 to 209 s each on 16 vCPUs (AMD EPYC, Intel Xeon).", "r²SCAN optical spectrum in VASP, 3 runs (98 to 102 atoms): 391 to 893 s each on 16 vCPUs (AMD EPYC, Intel Xeon)."]}